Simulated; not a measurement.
{"formula": "CrNi6Sb", "space_group": "P4/mmm", "property": "relaxed structure and formation energy", "method": {"name": "r²SCAN", "program": "dft", "known_error": "On magnetic metals in our tests, it missed measured formation enthalpies by 0.08 eV per atom and volumes by 2% on average. Its competing phases and elements may have used any of our builds. Put on one zero, their energies agreed within 0.13 meV per atom in nine of ten, but about one magnetic run in fifty ended in another state."}, "notes": ["A learned potential took the relaxation's first steps, and DFT finished it. No distortion of lower symmetry was looked for, except any that an order of spins or orbitals brings, so the crystal may be unstable against one.", "The values with spin–orbit coupling rest on a further run, with no atom moved and the spins started along c. All the others leave it out.", "The hull is built from a list of measured and predicted phases of these elements, in the same method. Most of those were relaxed by a learned potential and then loosely by DFT, which in a few left the potential's cell as it was.", "In our tests the cohesive energies of 22 transition metals missed by 0.4 eV per atom on average, and a compound carries its elements' errors in proportion.", "The states at the Fermi level are averaged over about 0.1 eV.", "A label such as Ni1 counts that element's sites, in the structure's order.", "Our list of phases has no other structure of this formula, so none was compared.", "r²SCAN puts the magnetic metals Cr, Fe and Co too low in energy beside many of their compounds, so one that has been made can seem unstable, most of all where that element is among its competing phases. In our tests, the formation energies of CoSb, Co₂P, Zr₂Co, HfCo₂, FeGe, FeSi and Cr₃Si lay about 0.1 to 0.2 eV per atom above measured ones, but those of Pt's alloys with Cr or Fe (CrPt₃, FePt, FePt₃ and Fe₃Pt) lay about as far below.", "r²SCAN can give a metal moments that are too large, or that the real one lacks, and can choose the wrong order."], "structure": {"cell": {"a": 3.622, "c": 7.178}, "sites": [["Cr", "1a", 0, 0, 0], ["Ni", "1c", 0.5, 0.5, 0], ["Ni", "1d", 0.5, 0.5, 0.5], ["Ni", "4i", 0, 0.5, 0.238], ["Sb", "1b", 0, 0, 0.5]], "relaxed_in": "r²SCAN", "before_relaxation": {"source": "a calculated one from the Alexandria database", "space_group": "P4/mmm", "cell": {"a": 3.649, "c": 7.264}, "sites": [["Cr", "1a", 0, 0, 0], ["Ni", "1c", 0.5, 0.5, 0], ["Ni", "1d", 0.5, 0.5, 0.5], ["Ni", "4i", 0, 0.5, 0.2358], ["Sb", "1b", 0, 0, 0.5]]}}, "values": {"formation_energy_eV_per_atom": -0.027, "energy_above_hull_meV_per_atom": 36, "cohesive_energy_eV_per_atom": 4.27, "band_gap_eV": 0.0, "states_at_fermi_level_per_eV_per_atom": 0.84, "unenhanced_sommerfeld_coefficient_mJ_per_K2_per_mol_of_atoms": 1.98, "density_g_per_cm3": 9.27, "volume_Å3_per_atom": 11.77, "magnetic_order": "ferromagnetic", "kind_of_order_is_decided_in_this_method": true, "net_moment_μB_per_formula_unit": 2.91, "formation_energy_with_spin_orbit_eV_per_atom": -0.026, "band_gap_with_spin_orbit_eV": 0.0, "states_at_fermi_level_with_spin_orbit_per_eV_per_atom": 0.85, "dimensions_of_bonding": 3, "is_polar": false, "nearest_neighbours_Å": {"Cr–Ni": 2.49, "Ni–Ni": 2.49, "Ni–Sb": 2.56}, "neighbours": {"Cr": "12 Ni (8 at 2.49 and 4 at 2.56 Å) [cuboctahedron]", "Ni1": "8 Ni at 2.49 Å and 4 Cr at 2.56 Å [cuboctahedron]", "Ni2": "4 Sb at 2.56 Å and 8 Ni at 2.61 Å [cuboctahedron]", "Ni3": "2 Cr at 2.49 Å, 8 Ni (2 at 2.49, 4 at 2.56 and 2 at 2.61 Å) and 2 Sb at 2.61 Å [cuboctahedron]", "Sb": "12 Ni (4 at 2.56 and 8 at 2.61 Å) [cuboctahedron]"}, "shortest_distances_of_other_pairs_Å": {"Cr–Sb": 3.59, "Cr–Cr": 3.62, "Sb–Sb": 3.62}, "lowest_mixture_of_other_formulas": [{"formula": "Ni", "share_of_atoms": 0.625}, {"formula": "NiSb", "space_group": "P6_3/mmc", "share_of_atoms": 0.25, "formation_energy_eV_per_atom": -0.255, "structure_is_from": "the Materials Project"}, {"formula": "Cr", "share_of_atoms": 0.125}], "energy_above_that_mixture_meV_per_atom": 36}, "notes_on_the_results": {"notes": ["The formation energy is relative to antiferromagnetic bcc Cr, ferromagnetic fcc Ni and rhombohedral Sb."]}, "run_times": {"relaxation_and_ground_state": ["The learned potential PET-OMat, first guess at the structure, which DFT may not use (8 atoms): 10 s on 4 vCPUs (AMD EPYC).", "r²SCAN single point, 10 runs: from 9 s (8 atoms, 100 k-points, spin-polarised) to 28 s (8 atoms, 968 k-points, spin-polarised) on 4 vCPUs (AMD EPYC), summing to 3.0 min.", "r²SCAN single point, 5 runs (spin-polarised): from 12 s (16 atoms, 250 k-points, light settings) to 67 s (32 atoms, 242 k-points) on 16 vCPUs (AMD EPYC), summing to 2.5 min.", "r²SCAN relaxation (8 atoms, 384 k-points, spin-polarised, 6 steps): 13 s on 16 vCPUs (AMD EPYC).", "r²SCAN single point with band energies (8 atoms, 968 k-points, bands at 234 k-points, spin-polarised): 19 s on 16 vCPUs (AMD EPYC).", "r²SCAN single point with density of states (8 atoms, 216 k-points, 1,728-point k-mesh for the density of states, spin-polarised): 12 s on 16 vCPUs (AMD EPYC).", "r²SCAN+SOC single point with density of states (8 atoms, 216 k-points, 1,728-point k-mesh for the density of states): 29 s on 16 vCPUs (AMD EPYC).", "Together these used 72 vCPU-minutes."]}}